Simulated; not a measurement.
{"formula": "Ba4Cu", "space_group": "I4/m", "property": "orbital make-up of the electronic states", "method": {"name": "r²SCAN, with Löwdin's projections of the states", "program": "our DFT code", "known_error": "In our tests on 61 crystals, our DFT code and VASP agreed within 0.05 eV on a centre and 1 point on a share nine times in ten, but another choice of orbitals often changes a share by 10 to 60% of itself, and typically moves a centre by 0.1 eV, or by 0.3 for an early metal's d and 0.7 for a metal's p."}, "notes": ["Our DFT code projects the states on free atoms' orbitals, made orthogonal by Löwdin's method, and our own script averages over energy, so counts and shares are approximate.", "A shell's centre is the mean energy of the middle 80% of its filled states, over all its element's atoms, and its marks are the means around their 10% and 90% points. Its count includes its share of the bonds, so a formally empty shell has one too.", "Energies are from the Fermi level, and states are counted down to −12 eV, or −17 for Ba 5p. A shell may have gaps between its marks, so its centre is a mean and needn't be a level. Weight in a distant band can pull a mark far out, and the centre too.", "Densities of states are of both spins, and are converged to about 5%, except beside narrow peaks and in dips. Those at the Fermi level are averaged over about 0.1 eV, so beside a steep edge they take in its tail.", "The rest of the states lies in shells that aren't named, such as most elements' outer s, or in no orbital, as between the atoms. Most metals' empty p shells aren't projected on, so their neighbours' counts and shares take in part of that weight.", "The empty d shell of Ba is projected on for the shares, and not for the counts.", "The d shell of Ba is wide enough to take in part of the neighbours' states, so its weight at the Fermi level can be too high.", "These states are calculated without spin–orbit coupling, which would split Ba 5p."], "caution": "The crystal's structure or ground state is in some doubt; see the notes after the results.", "values": {"filled_shells": {"Ba 5p": {"electrons_per_atom": 6.0, "centre_eV": -14.56, "lower_mark_eV": -14.8, "upper_mark_eV": -14.3}, "Cu 3d": {"electrons_per_atom": 9.9, "centre_eV": -2.58, "lower_mark_eV": -2.6, "upper_mark_eV": -2.5}}, "states_at_the_fermi_level_per_eV_per_atom": 0.9, "mean_states_per_eV_per_atom_in_ranges_from_the_fermi_level": {"−1.5 to 0 eV": 0.86, "−0.3 to 0 eV": 0.96, "0 to 0.3 eV": 1.07, "0 to 1.5 eV": 1.42}, "shares_at_the_fermi_level_percent": {"Ba 5d": 80, "Cu 3d": 1, "the rest": 19}, "states_at_the_fermi_level_per_eV_per_atom_of_its_element": {"Ba 5d": 0.9, "Cu 3d": 0.058}}, "structure": {"cell": {"a": 10.87, "c": 4.184}, "sites": [["Ba", "8h", 0.2529, 0.4461, 0], ["Cu", "2a", 0, 0, 0]], "relaxed_in": "r²SCAN", "starting_structure": "a guess, made by putting other elements into a known structure and scaling its cell"}, "ground_state": {"method": "r²SCAN", "program": "our DFT code", "energy_above_hull_meV_per_atom": 61, "magnetic_order": "antiferromagnetic", "kind_of_order_is_decided_in_this_method": false}, "notes_on_the_results": {"notes": ["Within 1.5 eV of the Fermi level the density of states, per eV and atom and averaged over about 0.1 eV, is highest (1.95) at +1.25 eV. Within 1.5 eV of the Fermi level it is lowest (0.42) at the lower end of that range.", "The remaining notes are on the crystal's structure and ground state.", "Another structure of this formula, one from Alexandria in space group Cmce, lies 36 meV per atom below the crystal.", "The magnetic order is undecided, since the lowest states are too close to rank with confidence. Only some starts reach its moments, and DFT often gives such a metal moments that the real one lacks, so this one's may not be real."]}, "run_times": {"this_property": ["Our DFT code, r²SCAN single point with density of states, 8 runs (10 atoms, 576-point k-mesh for the density of states, spin-polarised): from 2.3 min (144 k-points) to 9.3 min (325 k-points) on 16 vCPUs (Intel Xeon), summing to 37 min.", "Of these, the runs added for the analysis of the shells (methods run: r²SCAN) used 4.7 vCPU-hours.", "Of these, the runs added for the analysis of the Fermi level (methods run: r²SCAN) used 5.3 vCPU-hours.", "A calculation may also rest on runs that weren't added for it."]}}